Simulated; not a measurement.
{"formula": "Sb2O2Se", "space_group": "I4/mmm", "property": "refractive index and optical absorption", "method": {"name": "r²SCAN by independent particles, moved to HSE06's gap, without excitons, local fields, phonons or spin–orbit coupling", "program": "dft", "known_error": "In our tests on 54 crystals with direct gaps over 1.2 eV, it missed the refractive index measured below the gap by 3% on average, while Abbe numbers were about a quarter too high, and absorption near the edge was often only half the measured."}, "notes": ["If p, d or f levels of Sb form a band edge, spin–orbit coupling mixes them, which can shrink the spread between polarisations.", "Coordinates of k are in the reciprocal axes of the conventional cell."], "caution": "Some of these results are doubtful; see the notes after them.", "structure": {"cell": {"a": 3.783, "c": 11.847}, "sites": [["Sb", "4e", 0, 0, 0.3529], ["O", "4d", 0, 0.5, 0.25], ["Se", "2a", 0, 0, 0]], "relaxed_in": "r²SCAN", "starting_structure": "a guess, made by putting other elements into another crystal's structure, and relaxing or resizing it with learned potentials"}, "values": {"refractive_index_at_long_wavelengths": 3.66, "electronic_permittivity": 13.4, "refractive_index_at_589_nm": 4.34, "refractive_index_at_589_nm_by_polarisation": {"across c": 4.62, "along c": 3.76}, "birefringence_at_long_wavelengths": 0.603, "birefringence_at_589_nm": 0.854, "abbe_number": null, "onset_of_direct_absorption_at_1_per_μm_eV": 1.55, "onset_above_band_gap_eV": 0.96, "onset_of_direct_absorption_at_10_per_μm_eV": 1.79, "direct_absorption_at_589_nm_per_μm": 16, "efficiency_of_an_ideal_solar_cell_0.5_μm_thick_by_direct_absorption_percent": 7.4}, "ground_state": {"method": "r²SCAN", "program": "dft", "energy_above_hull_meV_per_atom": 160, "magnetic_order": "none"}, "notes_on_the_results": {"notes": ["Every transition is moved up by 0.32 eV, which makes the least direct gap 1.55 eV, as in HSE06. The band gap in HSE06 is 0.59 eV, and without phonons nothing is absorbed between the two.", "The transition across r²SCAN's least direct gap, at a point near k = (0.24, 0.24, 0.02), is allowed: its Kane energy 2|p|²/m is 5.61 eV, as a mean over polarisations (8.4 across c and 0.00 along c).", "Some polarisation reaches 1 per μm at 1.55 eV, and at 1.79 eV all of them do, a spread of 0.24 eV. By axis, it is first reached at 1.55 eV across c and 1.79 eV along c.", "Up to 9 eV, the mean ε₂, smoothed by 0.1 eV, has peaks of 20 at 3.4 eV and 4.3 at 7.3 eV.", "Light of 589 nm lies above the direct gap, so the index there is the real part of a complex one, which we haven't tested and which can change fast with the wavelength. The mean index rises by 0.2770 from 656 to 486 nm, for an Abbe number of 12.1, which doesn't count, since the crystal absorbs at or near those wavelengths.", "Sunlight (AM1.5G) offers 62.9 mA/cm² above the band gap of 0.59 eV, of which a film 500 nm thick on a mirror, with no reflection at its front, absorbs 27.1 by direct transitions. With only the radiative loss of a perfect absorber with that gap, a film's efficiency would be 7.4%. With so indirect a gap a real film also absorbs with a phonon's help, as silicon does, and could be far more efficient.", "Spin–orbit coupling, which is left out, narrows the least direct gap by 0.05 eV, and may move the onsets by as much.", "The onsets share the error of HSE06's gap. In our tests on 27 semiconductors to which it gave under 1 eV, HSE06 missed the measured gap by 0.2 eV on average.", "The remaining notes are on the crystal's structure and ground state.", "In r²SCAN, a gap as narrow as this crystal's is often half the real one, or less."]}, "run_times": {"this_property": ["HSE06 single point with band energies (5 atoms, 243 k-points, bands at 4 k-points): 13 s on 16 vCPUs (AMD EPYC).", "r²SCAN single point with independent-particle optics (5 atoms, 400 k-points, 200-point k-mesh for the optics, 47 bands, k·p interpolation between the k-points): 19 s on 4 vCPUs (AMD EPYC).", "r²SCAN single point with independent-particle optics (5 atoms, 400 k-points, 1 k-point for the optics, 8 empty bands): 7 s on 4 vCPUs (AMD EPYC).", "Together these used 5.2 vCPU-minutes."]}}